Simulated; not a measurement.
{"formula": "V4W2Zn3C3", "space_group": "C2/c", "property": "relaxed structure and formation energy", "method": {"name": "r²SCAN", "program": "dft", "known_error": "On alloys and other crystals with few anions or none in our tests, it missed measured formation enthalpies by 0.05 eV per atom and volumes by 1.5% on average. Its competing phases and elements may have used any of our builds. Put on one zero, their energies agreed within 0.13 meV per atom in nine of ten, but about one magnetic run in fifty ended in another state."}, "notes": ["A learned potential took the relaxation's first steps, and DFT finished it. No distortion of lower symmetry was looked for, except any that an order of spins or orbitals brings, so the crystal may be unstable against one.", "The values with spin–orbit coupling rest on a further run, with no atom moved. All the others leave it out.", "The hull is built from a list of measured and predicted phases of these elements, in the same method. Most of those were relaxed by a learned potential and then loosely by DFT, which in a few left the potential's cell as it was.", "In our tests the cohesive energies of 22 transition metals missed by 0.4 eV per atom on average, and a compound carries its elements' errors in proportion.", "The states at the Fermi level are averaged over about 0.1 eV.", "A label such as V1 counts that element's sites, in the structure's order.", "Our list of phases has no other structure of this formula, so none was compared."], "structure": {"cell": {"a": 8.841, "b": 5.108, "c": 13.314, "beta": 102.8}, "sites": [["V", "8f", 0.1108, 0.0844, 0.0825], ["V", "8f", 0.2229, 0.0825, 0.4175], ["W", "8f", 0.0527, 0.4169, 0.9095], ["Zn", "4e", 0, 0.9485, 0.25], ["Zn", "8f", 0.1832, 0.3998, 0.2505], ["C", "4c", 0.25, 0.25, 0], ["C", "8f", 0.0848, 0.246, 0.5]], "relaxed_in": "r²SCAN", "before_relaxation": {"source": "a calculated one from the Open Quantum Materials Database", "space_group": "C2/c", "cell": {"a": 8.907, "b": 5.142, "c": 13.402, "beta": 102.76}, "sites": [["V", "8f", 0.1106, 0.0836, 0.0825], ["V", "8f", 0.2229, 0.0832, 0.4176], ["W", "8f", 0.0537, 0.4167, 0.9111], ["Zn", "4e", 0, 0.9405, 0.25], ["Zn", "8f", 0.1789, 0.4035, 0.2504], ["C", "4c", 0.25, 0.25, 0], ["C", "8f", 0.0848, 0.2456, 0.5]]}}, "values": {"formation_energy_eV_per_atom": -0.28, "energy_above_hull_meV_per_atom": 99, "cohesive_energy_eV_per_atom": 5.44, "band_gap_eV": 0.0, "states_at_fermi_level_per_eV_per_atom": 0.41, "unenhanced_sommerfeld_coefficient_mJ_per_K2_per_mol_of_atoms": 0.97, "density_g_per_cm3": 9.1, "volume_Å3_per_atom": 12.21, "magnetic_order": "none", "formation_energy_with_spin_orbit_eV_per_atom": -0.273, "band_gap_with_spin_orbit_eV": 0.0, "states_at_fermi_level_with_spin_orbit_per_eV_per_atom": 0.41, "dimensions_of_bonding": 3, "is_polar": false, "nearest_neighbours_Å": {"V–C": 2.0, "W–C": 2.07, "V–Zn": 2.71}, "neighbours": {"V1 and V2": "3 C at 2.00 to 2.01 Å, 3 Zn at 2.71 to 2.72 Å, 5 V at 2.74 to 2.95 Å and 4 W at 2.82 to 2.96 Å", "W": "3 C (1 at 2.07 and 2 at 2.08 Å), 3 Zn at 2.79 Å, 8 V at 2.82 to 2.96 Å and 1 W at 2.90 Å", "Zn1 and Zn2": "4 V at 2.71 to 2.72 Å, 2 W at 2.79 Å and 6 Zn (4 at 2.81 to 2.82 and 2 at 3.24 Å)", "C1 and C2": "4 V at 2.00 to 2.01 Å and 2 W at 2.07 to 2.08 Å [CV₄W₂ octahedron, angles 86 to 95°]"}, "lowest_mixture_of_other_formulas": [{"formula": "V6C5", "space_group": "P3_112", "share_of_atoms": 0.55, "formation_energy_eV_per_atom": -0.662, "structure_is_from": "the Materials Project"}, {"formula": "Zn", "share_of_atoms": 0.221}, {"formula": "VW7", "space_group": "P4/mmm", "share_of_atoms": 0.191, "formation_energy_eV_per_atom": -0.056, "structure_is_from": "OQMD"}, {"formula": "VZn3", "space_group": "Pm-3m", "share_of_atoms": 0.038, "formation_energy_eV_per_atom": -0.106, "structure_is_from": "the Materials Project"}], "energy_above_that_mixture_meV_per_atom": 99}, "notes_on_the_results": {"notes": ["Through its 3 C, each V shares edges with 2 V and 1 W, and corners with 5 V (V–C–V 94 to 180°) and 4 W. Through its 3 C, W shares edges with 2 V and 1 W, and corners with 8 V and 1 W (W–C–W 180°). That count leaves out Zn.", "The formation energy is relative to bcc V, bcc W, hcp Zn and graphite.", "No lower state came from starting with parallel or opposed spins."]}, "run_times": {"relaxation_and_ground_state": ["The learned potential PET-OMat, first guess at the structure, which DFT may not use (24 atoms): 7 s on 4 vCPUs (Intel Xeon).", "r²SCAN single point (24 atoms, 36 k-points, spin-polarised): 20 s on 4 vCPUs (AMD EPYC).", "r²SCAN single point, 12 runs: from 12 s (24 atoms, 120 k-points, light settings) to 51 s (24 atoms, 120 k-points, spin-polarised, light settings) on 16 vCPUs (Intel Xeon), summing to 5.8 min.", "r²SCAN relaxation (24 atoms, 144 k-points, 6 steps): 27 s on 16 vCPUs (Intel Xeon).", "r²SCAN single point with band energies (24 atoms, 160 k-points, bands at 219 k-points): 48 s on 16 vCPUs (Intel Xeon).", "r²SCAN single point with density of states (24 atoms, 72 k-points, 576-point k-mesh for the density of states): 31 s on 16 vCPUs (Intel Xeon).", "r²SCAN+SOC single point with density of states (24 atoms, 72 k-points, 576-point k-mesh for the density of states): 3.3 min on 16 vCPUs (Intel Xeon).", "Together these used 2.9 vCPU-hours."]}}